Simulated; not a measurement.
{"formula": "InSn2Br5", "space_group": "I4/mcm", "property": "phonon spectrum", "method": {"name": "harmonic phonons by finite displacements in r²SCAN+rVV10", "program": "Our DFT code for the forces and phonopy 4.13 for the interpolation, with our own scripts for the force constants and sums", "known_error": "In our tests of r²SCAN, 11 of 136 crystals with a measured structure had an imaginary mode, and in 7 crystals whose lowest mode was at 20i to 73i cm⁻¹, VASP's lay within 9 cm⁻¹ of it."}, "notes": ["The force constants are from frozen waves at 4 distinct wavevectors, on a superlattice that is at least 16 Å across.", "The LO–TO splitting is from Born charges and ε∞ found by perturbation theory in our DFT code with r²SCAN.", "The optical frequencies at Γ are without the shift of the longitudinal modes.", "The zone's boundary is listed only where a wave doubles the cell.", "The dispersion's lines are in the reciprocal axes of the conventional cell, and run from Γ up to the wave that doubles the primitive cell. A point with * is interpolated, which is least sure for the lowest branches, and can make a real mode imaginary. At ζ = 0 the longitudinal modes have their shift for that direction.", "A negative frequency is an imaginary one.", "Wavevectors q are in the reciprocal axes of the conventional cell.", "The values leave out spin–orbit coupling.", "The remaining notes are on the crystal's structure and ground state.", "The gap of a halide in r²SCAN+rVV10 is typically 25 to 35% too narrow, by our tests."], "caution": "Some of these results are doubtful; see the notes after them.", "values": {"has_imaginary_modes": null, "highest_frequency_cm-1": 185, "optical_frequencies_at_gamma_cm-1": [-5, -5, 24, 24, 31, 31, 37, 38, 40, 44, 48, 51, 51, 54, 54, 54, 58, 63, 70, 70, 73, 73, 74, 75, 77, 78, 78, 78, 82, 89, 93, 98, 98, 108, 111, 121, 121, 128, 136, 136, 146, 148, 148, 158, 174], "highest_longitudinal_frequency_at_gamma_cm-1": 183, "frequencies_at_zone_boundary_cm-1": {"q = (0, 0, 1)": [8, 8, 26, 26, 26, 26, 32, 33, 33, 40, 41, 45, 46, 46, 48, 55, 58, 58, 59, 59, 60, 66, 66, 71, 74, 74, 75, 78, 79, 82, 83, 85, 85, 96, 98, 100, 100, 114, 122, 122, 124, 131, 131, 143, 149, 149, 177, 185], "q = (1/2, 1/2, 0)": [11, 12, 23, 25, 26, 28, 34, 34, 35, 37, 40, 41, 44, 46, 46, 50, 54, 56, 58, 58, 58, 62, 68, 71, 71, 76, 76, 78, 79, 79, 88, 90, 90, 99, 104, 105, 110, 117, 119, 122, 131, 139, 141, 143, 147, 151, 164, 172], "q = (1/2, 0, 1/2)": [23, 23, 26, 26, 31, 31, 36, 36, 40, 40, 44, 44, 47, 47, 50, 50, 54, 54, 56, 56, 61, 61, 66, 66, 72, 72, 75, 75, 82, 82, 88, 88, 95, 95, 104, 104, 113, 113, 121, 121, 129, 129, 145, 145, 154, 154, 169, 169]}, "dispersion_cm-1": {"(ζ, 0, 0)": {"ζ = 0": [-5, 0, 0, 0, 24, 24, 31, 31, 37, 38, 40, 44, 48, 51, 51, 53, 53, 54, 58, 63, 70, 70, 72, 73, 74, 75, 77, 78, 78, 78, 82, 89, 93, 95, 98, 108, 111, 115, 121, 128, 128, 136, 136, 146, 148, 158, 169, 174], "ζ = 1/2*": [20, 23, 25, 28, 30, 34, 35, 36, 38, 42, 43, 44, 45, 47, 49, 52, 54, 55, 55, 56, 64, 64, 65, 65, 71, 74, 74, 75, 79, 84, 88, 90, 91, 100, 102, 104, 112, 113, 117, 127, 128, 130, 144, 146, 147, 161, 166, 171], "ζ = 1": [8, 8, 26, 26, 26, 26, 32, 33, 33, 40, 41, 45, 46, 46, 48, 55, 58, 58, 59, 59, 60, 66, 66, 71, 74, 74, 75, 78, 79, 82, 83, 85, 85, 96, 98, 100, 100, 114, 122, 122, 124, 131, 131, 143, 149, 149, 177, 185]}, "(ζ, ζ, 0)": {"ζ = 0": [-5, 0, 0, 0, 24, 24, 31, 31, 37, 38, 40, 44, 48, 51, 51, 53, 53, 54, 58, 63, 70, 70, 72, 73, 74, 75, 77, 78, 78, 78, 82, 89, 93, 95, 98, 108, 111, 115, 121, 128, 128, 136, 136, 146, 148, 158, 169, 174], "ζ = 1/4*": [14, 16, 21, 25, 25, 29, 31, 35, 37, 38, 39, 41, 41, 45, 47, 49, 55, 58, 60, 60, 64, 66, 67, 68, 71, 76, 77, 77, 79, 81, 87, 89, 90, 102, 104, 104, 107, 118, 121, 127, 128, 138, 144, 145, 146, 152, 168, 172], "ζ = 1/2": [11, 12, 23, 25, 26, 28, 34, 34, 35, 37, 40, 41, 44, 46, 46, 50, 54, 56, 58, 58, 58, 62, 68, 71, 71, 76, 76, 78, 79, 79, 88, 90, 90, 99, 104, 105, 110, 117, 119, 122, 131, 139, 141, 143, 147, 151, 164, 172]}, "(0, 0, ζ)": {"ζ = 0": [-5, -5, 0, 0, 0, 24, 24, 31, 31, 37, 38, 44, 48, 51, 51, 53, 53, 54, 58, 63, 68, 70, 70, 73, 73, 74, 75, 77, 78, 78, 78, 89, 93, 94, 98, 98, 108, 111, 121, 121, 128, 136, 136, 146, 148, 148, 174, 183], "ζ = 1/2*": [4, 4, 18, 18, 26, 26, 26, 30, 30, 35, 40, 44, 48, 50, 50, 56, 56, 57, 58, 62, 62, 66, 68, 71, 71, 74, 77, 78, 78, 82, 82, 87, 87, 97, 99, 99, 102, 113, 121, 121, 126, 133, 133, 145, 149, 149, 175, 184], "ζ = 1": [8, 8, 26, 26, 26, 26, 32, 33, 33, 40, 41, 45, 46, 46, 48, 55, 58, 58, 59, 59, 60, 66, 66, 71, 74, 74, 75, 78, 79, 82, 83, 85, 85, 96, 98, 100, 100, 114, 122, 122, 124, 131, 131, 143, 149, 149, 177, 185]}}, "density_of_states": {"bin_width_cm-1": 10, "percent_of_modes": [0, 2, 9, 9, 10, 10, 9, 9, 8, 4, 6, 3, 5, 3, 6, 2, 2, 2, 0], "percent_imaginary": "<0.1"}, "mean_frequency_cm-1": null, "zero_point_energy_meV_per_atom": null, "vibrational_entropy_J_per_K_mol_atoms": null, "isochoric_heat_capacity_J_per_K_mol_atoms": null}, "structure": {"cell": {"a": 8.277, "c": 14.22}, "sites": [["In", "4a", 0, 0, 0.25], ["Sn", "8h", 0.1742, 0.6742, 0], ["Br", "4c", 0, 0, 0], ["Br", "16l", 0.1605, 0.6605, 0.3602]], "relaxed_in": "r²SCAN+rVV10", "starting_structure": "a calculated one from the Materials Project"}, "ground_state": {"method": "r²SCAN+rVV10", "program": "our DFT code", "energy_above_hull_meV_per_atom": 0, "magnetic_order": "none"}, "notes_on_the_results": {"notes": ["It isn't settled whether any mode is imaginary. The lowest calculated mode is 5i cm⁻¹ at Γ. That mode's stiffness is within the calculation's noise of zero. It has 46% of its kinetic energy on Br and 46% on Sn, and moves the atoms mostly perpendicular to c.", "The sums over the modes don't count as values, since they need every mode to be real, which is in doubt. With every imaginary mode taken as a real one of the same size, the sums over the zone give a mean frequency of 78 cm⁻¹, a zero-point energy of 14.5 meV per atom, and at 298 K an entropy of 53.6 and a heat capacity of 24.6 J/(K·mol of atoms)."]}, "run_times": {"this_property": ["Our DFT code, r²SCAN+rVV10 single point (16 atoms, 4×4×4 k-mesh): 17 s on 4 vCPUs (AMD EPYC).", "Our DFT code, r²SCAN+rVV10 single point, 35 runs: from 14 s (16 atoms, 4×4×4 k-mesh) to 42 s (32 atoms, 32 k-points) on 16 vCPUs (AMD EPYC), summing to 18 min.", "Our DFT code, r²SCAN DFPT permittivity and Born charges with their ground state (16 atoms, 32 k-points, further k-points of its own for the field's response): 27 s on 16 vCPUs (AMD EPYC).", "phonopy, phonon spectrum and thermal properties from given force constants (16 atoms): 4 s on 4 vCPUs (Intel Xeon).", "phonopy, phonon density of states from given force constants (16 atoms): 1 s on 4 vCPUs (Intel Xeon).", "phonopy, phonon dispersion from given force constants (16 atoms): 1 s on 4 vCPUs (Intel Xeon).", "Together these used 5.0 vCPU-hours."]}}